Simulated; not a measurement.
{"formula": "BaZn3Sb3", "space_group": "R-3", "property": "optical response and colour of a metal", "method": {"name": "r²SCAN+rVV10", "program": "dft", "known_error": "In our tests on 21 metals, its reflectance near 633 nm missed the measured one by 4 percentage points in the median, but by 19 to 28 in copper, TiN and AuAl₂, and in an earlier test by 38 in VN."}, "notes": ["The spectrum is that of independent particles, without local fields or spin–orbit coupling. The free electrons' damping isn't calculated, but taken as 0.1 eV. The transitions between bands are smeared by 0.1 eV, and their lifetimes, which would smooth peaks and dips, are left out.", "A reflectance is a flat surface's at normal incidence, and the colour is that of its mirror reflection in daylight. They and ε are means over polarisations. The film is free-standing and has that mean ε, and the sunlight is AM1.5G. The sphere is far smaller than the wavelength, and a value for a range is a mean over photon energy.", "The lowest plasmon is taken as the first energy at which ε₁ rises through zero with an ε₂ under 2, or under 5 if that zero is sharp. The strongest peak of energy loss can lie far higher. Over 8 eV ε₁ often grazes zero, so the plasmon can be many eV wide, and another zero could have counted. Its energy hasn't been tested against measurement."], "values": {"unscreened_plasma_energy_of_free_electrons_eV": 2.41, "least_unscreened_plasma_energy_over_polarisations_eV": 1.39, "polarisation_of_plasmon_and_onset": "across c", "lowest_plasmon_eV": 12.05, "interband_onset_eV": null, "reflectance_percent": {"450 nm": 37, "550 nm": 36, "633 nm": 32, "650 nm": 32}, "permittivity_at_633_nm": {"ε1": 9.9, "ε2": 5.9}, "interband_ε2": {"0.5 eV": 22, "0.75 eV": 16, "1 eV": 14, "1.25 eV": 6.3, "1.5 eV": 5.2, "2 eV": 6.0, "3 eV": 12, "5 eV": 10}, "colour_CIELAB": {"L*": 66, "a*": -4, "b*": -3, "C*": 5}, "sunlight_absorbed_by_an_opaque_piece_percent": 62, "daylight_through_a_10_nm_film_percent": 42, "width_of_hyperbolic_range_eV": 0.0, "absorption_of_a_small_sphere_in_water_um2_per_um3": {"400 to 700 nm": 9.0, "700 to 1350 nm": 8.5}, "mean_interband_ε2_from_800_to_2500_nm": 12}, "structure": {"cell": {"a": 7.561, "c": 24.75}, "sites": [["Ba", "6c", 0, 0, 0.1668], ["Zn", "18f", -0.0003, 0.3459, 0.6303], ["Sb", "18f", 0.0001, 0.3193, 0.407]], "relaxed_in": "r²SCAN+rVV10", "starting_structure": "a calculated one from the Alexandria database"}, "ground_state": {"method": "r²SCAN+rVV10", "program": "dft", "energy_above_hull_meV_per_atom": 108, "magnetic_order": "none"}, "notes_on_the_results": {"notes": ["The free electrons' plasma energy is 2.41 eV (2.8 across c and 1.4 along c). The plasmon is given for light polarised across c, where the crystal conducts best. That polarisation's ε₁ first rises through zero at 1.21 eV, but with an ε₂ of 7.3 that is too damped to count as a plasmon. The lowest zero that is sharp, or has little loss, is the plasmon at 12.05 eV.", "Up to 8 eV, the mean ε₂ of the transitions between bands has a local peak of 15 at 3.4 eV. For light polarised across c, the ε₂ of the transitions between bands is already over 1 at 0.3 eV, the lowest energy that is looked at, so no onset is given. A clear window, in which it stays under 1 just above the plasmon, is looked for only where the plasmon lies under 5 eV.", "At 633 nm, depending on the polarisation, it reflects 29% across c and 38% along c, a contrast of 9 points.", "Between 0.5 and 5 eV, a small sphere of it in water absorbs with its most prominent peak at 1.20 eV, where its cross-section for each volume is 13 μm² per μm³ and ε is −0.21 + 7.4i for the polarisation that absorbs most. By 5 eV that cross-section has risen further, to 54. The sphere's plasmon needs ε₁ near −3.5 and a small ε₂.", "From 0.31 eV to 1.20 eV, ε₁ is negative for one polarisation and positive for another, and that is the widest of several such stretches. But to count as hyperbolic it has to be larger in size than ε₂ in both, and no such range is 0.05 eV wide. Within that stretch it comes nearest at 0.39 eV, where ε is −24 + 34i across c and 7.9 + 12i along c."]}, "run_times": {"this_property": ["r²SCAN+rVV10 single point with independent-particle optics (14 atoms, 196 k-points, 213 bands, k·p interpolation between the k-points): 2.0 min on 16 vCPUs (Intel Xeon)."]}}